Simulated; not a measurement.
{"formula": "AgInTe2", "space_group": "I-42d", "property": "point defect", "of": {"defect": "interstitial Te"}, "method": {"name": "HSE06 supercell at one k-point, with the atoms held where r²SCAN+rVV10 left them after a search in PBEsol, and corrected for its size", "program": "VASP 6.6.1, with our DFT code for the band gap and the permittivities, and pydefect 0.10.1 for the correction", "known_error": "This sort of defect wasn't checked systematically, but donors' levels deeper than 0.1 eV were 0.3 eV from measured ones on average, and anion vacancies' 0.5 eV."}, "notes": ["Charges from +2 to −2 were calculated, in a supercell of 48 atoms whose images lie 12.1 Å apart. There, at one mean-value k-point, away from Γ, VASP relaxed 17 defect structures with PBEsol, and then, with r²SCAN+rVV10, the best at each charge that the defect held. A relaxation stops, often at its first step in the second functional, once it is predicted to gain under 4 meV more in the first or 8 meV in the second, and that gain is counted. One that runs out of steps may have up to 50 meV left. The size correction (after Kumagai and Oba) uses a static permittivity of 11.9 to 12.6 by axis.", "Each charge's spin was chosen in PBEsol, at a k-point that splits degenerate levels, so a higher one may be the true one. Only its likeliest places were calculated, so a lower one may have been missed. Only the nearest neighbours are listed, so longer bonds may be left out.", "The remaining notes are on the crystal's structure and ground state.", "r²SCAN+rVV10 puts Cu's and Ag's filled d levels too high, so such a compound's gap is typically 0.6 to 1.1 eV too narrow, and can close.", "With spin–orbit coupling a gap in r²SCAN+rVV10 is usually too narrow, so it needn't be nearer the real one than the gap without."], "values": {"host_band_gap_eV": 0.99, "stable_charges": [1, 0], "transition_levels": [{"charges": "+1/0", "above_valence_band_eV": 0.12, "below_conduction_band_eV": 0.87}]}, "structure": {"cell": {"a": 6.476, "c": 12.758}, "sites": [["Ag", "4a", 0, 0, 0], ["In", "4b", 0, 0, 0.5], ["Te", "8d", 0.2457, 0.25, 0.125]], "relaxed_in": "r²SCAN+rVV10", "starting_structure": "a measured one from the Crystallography Open Database"}, "ground_state": {"method": "r²SCAN+rVV10", "program": "our DFT code", "energy_above_hull_meV_per_atom": 0, "magnetic_order": "none"}, "notes_on_the_results": {"notes": ["VASP then ran HSE06 on four of the defect's structures and on the perfect cell, with the atoms held. Those are the states that were stable in r²SCAN or might become so, and the hybrid hasn't tested any other charge. The valence-band top is the perfect cell's highest level, moved by r²SCAN's step from its k-point to the true top, and the gap of 1.0 eV is HSE06's by our DFT code. These values leave out spin–orbit coupling, which narrows the ground state's gap by 0.19 eV.", "As the Fermi level rises through the gap, the defect's charge goes from +1 to 0. (+1/0) lies 0.12 eV above the valence-band top and 0.87 eV below the conduction-band bottom. No negative state was found to be stable in the gap.", "Counting from the valence-band top, the study from r²SCAN+rVV10's energies, in the same gap, has (+1/0) at 0.19 eV.", "At a charge of 0, it has 1 In at 2.68 Å and 1 Te at 2.79 Å, and one Te atom has moved 1.1 Å away from it. At a charge of +1, with one unpaired electron and 54% of the atoms' spin on two Te, it has 1 In at 2.75 Å, 2 Te at 2.77 to 3.34 Å and 1 Ag at 2.88 Å, and one Te atom has moved 1.1 Å away from it."]}, "run_times": {"this_property": ["Our DFT code, r²SCAN single point, 2 runs (8 atoms): 7 s (32 k-points) and 9 s (147 k-points) on 4 vCPUs (Intel Xeon 6975P-C).", "Our DFT code, r²SCAN single point with band energies, 3 runs (8 atoms): from 8 s (5×5×5 k-mesh, bands at 3 k-points) to 17 s (5×5×5 k-mesh, bands at 61 k-points) on 4 vCPUs, summing to 37 s.", "Our DFT code, HSE06 single point, 2 runs (8 atoms, 75 k-points): 43 to 45 s each on 16 vCPUs (AMD EPYC).", "Our DFT code, r²SCAN DFPT Γ-point phonons, permittivity and Born charges with their ground state (8 atoms, 147 k-points, 147-point k-mesh for the density and further k-points of its own for the field's response): 68 s on 16 vCPUs (AMD EPYC).", "pydefect, finite-size charge corrections, 18 runs: 2 to 4 s each on 4 vCPUs, summing to 42 s.", "Its runs, timed or not, include those on the perfect crystal, and the semilocal search for the defect's structures."]}}